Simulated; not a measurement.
{"formula": "Mg3Cu2Ga3", "space_group": "Cmcm", "property": "plasma frequency and Fermi velocity", "method": {"name": "r²SCAN", "program": "The DFT code and BoltzTraP2 26.3.1", "known_error": "In our tests on 28 metals, its plasma frequencies missed the measured ones by 13% in the median and were mostly too high, most of all in the magnets Fe and FeSn, at 1.7 and 2.6 times the measured."}, "notes": ["BoltzTraP2 interpolated the bands from 2564 irreducible k-points. The sums over the Fermi surface are at 300 K, without spin–orbit coupling. The plasma frequency is Drude's, unscreened. All electrons are taken to have one mean free path λ, which isn't calculated. Correlations that make electrons heavier are left out."], "structure": {"cell": {"a": 4.143, "b": 9.69, "c": 13.525}, "sites": [["Mg", "4c", 0, 0.1463, 0.25], ["Mg", "8f", 0, 0.4228, 0.1124], ["Cu", "8f", 0, 0.2888, 0.6053], ["Ga", "4c", 0, 0.8574, 0.25], ["Ga", "8f", 0, 0.1232, 0.0392]], "relaxed_in": "r²SCAN", "starting_structure": "a calculated one from the Alexandria database"}, "values": {"plasma_frequency_eV": 5.41, "rms_fermi_velocity_1e5_m_per_s": 7.93, "resistivity_times_mean_free_path_1e-16_ohm_m2": 14.3, "lowest_plasma_frequency_eV": 4.74, "highest_plasma_frequency_eV": 6.49, "resistivity_times_mean_free_path_along_best_axis_1e-16_ohm_m2": 10.6, "resistivity_times_mean_free_path_along_worst_axis_1e-16_ohm_m2": 17.8}, "ground_state": {"method": "r²SCAN", "program": "dft", "energy_above_hull_meV_per_atom": 45, "magnetic_order": "none"}, "notes_on_the_results": {"notes": ["The plasma frequency is 6.49 eV along a, 4.83 along c and 4.74 along b, with a root mean square of 5.41. On their own k-mesh, these sums have 0.30 states per eV and atom at the Fermi level.", "The resistivity times λ is 10.6 × 10⁻¹⁶ Ω m² along a, 16.8 along b and 17.8 along c, with a harmonic mean of 14.3."]}, "run_times": {"this_property": ["r²SCAN single point with band energies, 11 runs (16 atoms, 160 k-points): from 13 s (bands at 60 k-points) to 54 s (bands at 969 k-points) on 16 vCPUs (AMD EPYC), summing to 6.6 min.", "BoltzTraP2, band interpolation and Boltzmann transport, 5 runs (16 atoms, 9 bands): from 8 s (60 irreducible k-points) to 38 s (2,564 irreducible k-points) on 4 vCPUs (Intel Xeon), summing to 82 s.", "Together these used 1.9 vCPU-hours."]}}